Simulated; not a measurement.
{"formula": "BaZnGe", "space_group": "P6_3/mmc", "property": "Seebeck coefficient against doping and temperature", "of": {"carriers": "electrons"}, "method": {"name": "Boltzmann equation at a constant relaxation time, on HSE06's bands with spin–orbit coupling, as our own script fitted them to its levels and r²SCAN's", "program": "The DFT code and BoltzTraP2 26.3.1", "known_error": "In our tests on five undoped semimetals at 300 K, it had the wrong sign in two, and missed the measured coefficients by 8 to 79 μV/K, while it gave another, Fe₂VAl, a false gap of about 1 eV. In later tests with the DFT code on ScAs and WSi₂, whose bands overlap by over 1 eV, it had the right signs, and missed their small coefficients by up to 7 μV/K. Our only test on a doped crystal whose bands overlap by over 0.1 eV in r²SCAN was Cu₃SbSe₄, which is really a semiconductor, and there it missed measured coefficients by up to 370 μV/K. Our checks add no k-points between the lines that a note describes, so a value can occasionally be off by several times what they show, above all where many bands cross near an edge, as in a supercell."}, "notes": ["Each mass is that of one parabolic band with as many electrons and the same conductivity or Seebeck coefficient. Those are of the electrons alone, and count the undoped crystal's own among them.", "The values without an axis are for grains of all orientations side by side.", "While one sign of carrier conducts, the coefficient depends on how the relaxation time changes with energy, and not on its length. The second set of values has scattering in proportion to the density of states, which in doped crystals missed measurements by more, nearly always falling short, and sometimes had the wrong sign. Among undoped semimetals it had the measured sign in CoSi, NbP, NbAs, TaAs and ScAs, but on r²SCAN's bands not in Fe₂VAl.", "Doping only moves the Fermi level in the static crystal's bands, which is crude at 10²¹ per cm³. Phonon drag and polarons are left out, and whether the crystal can be so doped or so heated isn't calculated."], "caution": "Some of these results are doubtful; see the notes after them.", "structure": {"cell": {"a": 4.424, "c": 9.782}, "sites": [["Ba", "2a", 0, 0, 0], ["Zn", "2c", "1/3", "2/3", 0.25], ["Ge", "2d", "1/3", "2/3", 0.75]], "relaxed_in": "r²SCAN", "starting_structure": "a measured one from the Crystallography Open Database"}, "values": {"net_doping_per_cm3": [1e+18, 1e+19, 1e+20, 1e+21], "seebeck_coefficient_microvolt_per_K": {"300 K": [-2, -2, -4, -11], "600 K": [-2, -2, -6, -23], "900 K": [-1, -1, -5, -32]}, "seebeck_coefficient_with_scattering_by_density_of_states_microvolt_per_K": {"300 K": [11, 10, 9, 9], "600 K": [22, 22, 20, 17], "900 K": [27, 27, 27, 26]}, "seebeck_coefficient_by_axis_microvolt_per_K": {"a": {"300 K": [2, 2, 0, -8], "600 K": [6, 5, 2, -18], "900 K": [10, 10, 6, -26]}, "c": {"300 K": [-28, -28, -28, -21], "600 K": [-52, -52, -52, -41], "900 K": [-72, -72, -71, -58]}}, "conductivity_over_relaxation_time_1e18_per_ohm_m_s": {"300 K": [51, 51, 52, 63], "600 K": [53, 53, 53, 63], "900 K": [56, 56, 56, 65]}, "conductivity_over_relaxation_time_by_axis_1e18_per_ohm_m_s": {"a": {"300 K": [66, 66, 66, 74], "600 K": [69, 69, 68, 75], "900 K": [73, 73, 72, 78]}, "c": {"300 K": [21, 21, 23, 41], "600 K": [21, 22, 23, 40], "900 K": [22, 22, 24, 39]}}, "undoped_seebeck_coefficient_microvolt_per_K": {"300 K": -2, "600 K": -2, "900 K": -1}, "undoped_seebeck_coefficient_with_scattering_by_density_of_states_microvolt_per_K": {"300 K": 11, "600 K": 22, "900 K": 27}, "undoped_seebeck_coefficient_by_axis_microvolt_per_K": {"a": {"300 K": 2, "600 K": 6, "900 K": 10}, "c": {"300 K": -28, "600 K": -53, "900 K": -72}}, "undoped_conductivity_over_relaxation_time_1e18_per_ohm_m_s": {"300 K": 51, "600 K": 53, "900 K": 56}, "undoped_conductivity_over_relaxation_time_by_axis_1e18_per_ohm_m_s": {"a": {"300 K": 66, "600 K": 69, "900 K": 73}, "c": {"300 K": 21, "600 K": 21, "900 K": 22}}, "undoped_carriers_of_each_sign_per_cm3": {"300 K": 3.1e+20, "600 K": 3.4e+20, "900 K": 3.9e+20}, "fermi_level_above_the_conduction_band_bottom_eV": {"300 K": [0.21, 0.21, 0.23, 0.4], "600 K": [0.2, 0.21, 0.23, 0.39], "900 K": [0.2, 0.2, 0.22, 0.38]}, "conductivity_mass_in_electron_masses": {"300 K": [0.39, 0.39, 0.41, 0.58], "600 K": [0.43, 0.43, 0.44, 0.6], "900 K": [0.48, 0.48, 0.49, 0.64]}, "seebeck_mass_in_electron_masses": {"300 K": [0.71, 0.71, 0.73, 0.84], "600 K": [0.74, 0.75, 0.76, 0.89], "900 K": [0.8, 0.8, 0.81, 0.97]}, "highest_power_factor_over_relaxation_time_1e10_W_per_m_K2_s": {"300 K": 0.7, "600 K": 3.2, "900 K": 6.8}, "doping_at_that_power_factor_per_cm3": {"300 K": 1e+21, "600 K": 1e+21, "900 K": 1e+21}, "seebeck_coefficient_at_that_power_factor_microvolt_per_K": {"300 K": -11, "600 K": -23, "900 K": -32}, "overlap_of_these_bands_eV": 0.66}, "ground_state": {"method": "r²SCAN", "program": "dft", "energy_above_hull_meV_per_atom": 0, "magnetic_order": "none"}, "notes_on_the_results": {"notes": ["The bands are r²SCAN's, corrected by a fit to HSE06's own levels at 67 k-points. Near the edges the fit misses a point that is left out of it by about 27 meV, on average.", "The bands have an overlap of 0.66 eV, against an overlap of 0.78 eV in r²SCAN with spin–orbit coupling. A narrow gap or an overlap can change much with the method, and these results with it.", "Within 0.3 eV of their bottom, the conduction bands have minima at M (3 valleys). Valleys with a barrier of under 15 meV between them count as one. Where two bands cross, the interpolation can make the crossing look like a valley.", "The sums count the calculated bands' states within 1.2 eV of the band edges, with BoltzTraP2's limit on the Fermi function's argument (fd._FD_XMAX) set to 60. For the second set, our script finds the mean squared velocity at each energy in bins of 0.005 meV, on up to eight randomly shifted k-meshes.", "BoltzTraP2 interpolated the bands from 1,659 k-points that symmetry leaves distinct, and misses further points in and around the overlap by about 2 meV. The crystal's lattice planes lie up to 9.8 Å apart, so each k-point near a band edge was put on a line of 16 across the zone, at right angles to those planes. As a check, the sums were repeated with lines of half as many, and with a Fourier series that is smoother from one line to the next, and on a coarser mesh of the interpolated bands, each time with other random shifts. That changes the given tables of Seebeck coefficients and conductivities by 2% or less, with a coefficient's size taken as at least 86 μV/K and at most 500.", "If the real crystal has a gap, even HSE06 may leave it too narrow or closed, since the structure was relaxed without one, which can move the bonds that set it.", "The undoped crystal's own electrons and holes change the coefficient by 10 μV/K or more up to 10²¹ per cm³ at 300 K, up to 10²¹ at 600 K and up to 10²¹ at 900 K, and the second set's often at heavier doping and lower temperature too. Those values hang on the overlap, and on giving electrons and holes the same relaxation time.", "The undoped values hang on the overlap, and the coefficient above all on the assumption that electrons and holes have the same relaxation time. At 300, 600 and 900 K the two sets disagree even in its sign, so the bands alone don't settle it.", "The highest power factor is sought among the dopings of 10¹⁷ to 10²¹ per cm³ that give the coefficient the carriers' own sign, and leave the Fermi level within 0.5 eV of the overlap. At 300, 600 and 900 K it is still rising at one of those limits. At 300, 600 and 900 K its coefficient is under 100 μV/K in size, so the carriers' own conduction of heat would leave a poor thermoelectric."]}, "run_times": {"this_property": ["r²SCAN+SOC single point with band energies, 16 runs (6 atoms, 500 k-points): from 10 s (bands at 8 k-points) to 48 s (bands at 170 k-points) on 16 vCPUs, summing to 6.1 min.", "Gaussian-process model of a hybrid's correction to the bands, 5 runs: 1 to 2 s each on 4 vCPUs (Intel Xeon), summing to 9 s.", "HSE06+SOC single point with band energies, 4 runs (6 atoms, 50 k-points, light settings): from 5.7 min (bands at 13 k-points) to 7.1 min (bands at 18 k-points) on 16 vCPUs (AMD EPYC), summing to 25 min.", "BoltzTraP2, band interpolation and Boltzmann transport, 4 runs (6 atoms, 8 bands): from 50 s to 91 s (both of those: 1,659 irreducible k-points) on 4 vCPUs, summing to 5.0 min.", "BoltzTraP2, band interpolation and search for valleys (6 atoms, 8 bands, 642 irreducible k-points): 29 s on 4 vCPUs (Intel Xeon).", "Together these used 8.8 vCPU-hours."]}}